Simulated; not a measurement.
{"formula": "Rb2U3O8(TeO3)2", "space_group": "P-1", "property": "relaxed structure and formation energy", "method": {"name": "r²SCAN", "program": "dft", "known_error": "On compounds of Pa to Cm in our tests, with or without rVV10, it missed over 50 measured formation enthalpies by 0.07 to 0.08 eV per atom and 147 volumes by 2.2% on average."}, "notes": ["The values with spin–orbit coupling rest on a further run, with no atom moved. All the others leave it out. With Pa to Cm we haven't tested the coupling's effect on the formation energy against measurement, and it can differ much between functionals and between programs.", "The hull is built from a list of measured and predicted phases of these elements, in the same method. Most of those were relaxed by a learned potential and then loosely by DFT, which in a few left the potential's cell as it was.", "In our tests the cohesive energies of Th to Cm missed by up to 1 eV per atom.", "A label such as U1 counts that element's sites, in the structure's order.", "The formation energy is relative to bcc Rb, α-U, trigonal Te and O₂ molecules.", "Our list of phases has no other structure of this formula, so none was compared.", "Uranium has no stable isotope, so this crystal is radioactive.", "Where empty 5f levels set the gap, that in r²SCAN can be far narrower than a hybrid functional's, and we haven't tested it against measurement.", "With spin–orbit coupling a gap in r²SCAN is usually too narrow, so it needn't be nearer the real one than the gap without."], "structure": {"cell": {"a": 7.016, "b": 7.211, "c": 8.219, "alpha": 106.64, "beta": 101.5, "gamma": 98.88}, "sites": [["Rb", "2i", 0.2971, 0.6139, 0.1681], ["U", "1a", 0, 0, 0], ["U", "2i", 0.3971, 0.8287, 0.765], ["Te", "2i", 0.1594, 0.3197, 0.4814], ["O", "2i", 0.0354, 0.7928, 0.7356], ["O", "2i", 0.0374, 0.2162, 0.9277], ["O", "2i", 0.1948, 0.5859, 0.4888], ["O", "2i", 0.3193, 0.9903, 0.0261], ["O", "2i", 0.3613, 0.2605, 0.3714], ["O", "2i", 0.3821, 0.0316, 0.6783], ["O", "2i", 0.395, 0.6108, 0.8372]], "relaxed_in": "r²SCAN", "before_relaxation": {"source": "a measured one from the Crystallography Open Database", "space_group": "P-1", "cell": {"a": 7.01, "b": 7.074, "c": 8.085, "alpha": 105.51, "beta": 101.76, "gamma": 99.46}, "sites": [["Rb", "2i", 0.294, 0.6131, 0.168], ["U", "1a", 0, 0, 0], ["U", "2i", 0.3976, 0.8291, 0.7662], ["Te", "2i", 0.1604, 0.3147, 0.479], ["O", "2i", 0.037, 0.7874, 0.7374], ["O", "2i", 0.0399, 0.2157, 0.92], ["O", "2i", 0.2016, 0.585, 0.4897], ["O", "2i", 0.318, 0.9856, 0.0254], ["O", "2i", 0.3544, 0.2499, 0.3649], ["O", "2i", 0.3801, 0.0343, 0.676], ["O", "2i", 0.3984, 0.6085, 0.8409]]}}, "values": {"formation_energy_eV_per_atom": -2.564, "energy_above_hull_meV_per_atom": 0, "cohesive_energy_eV_per_atom": 5.53, "band_gap_eV": 2.25, "gap_is_direct": true, "least_direct_gap_eV": 2.25, "density_g_per_cm3": 5.96, "volume_Å3_per_atom": 18.11, "magnetic_order": "none", "formation_energy_with_spin_orbit_eV_per_atom": -2.578, "band_gap_with_spin_orbit_eV": 1.89, "least_direct_gap_with_spin_orbit_eV": 1.91, "dimensions_of_bonding": 3, "is_polar": false, "nearest_neighbours_Å": {"U–O": 1.81, "Te–O": 1.87, "Rb–O": 2.89}, "neighbours": {"Rb": "7 O at 2.89 to 3.24 Å [1 more O at 3.46 Å]", "U1": "6 O (2 at 1.82, 2 at 2.22 and 2 at 2.34 Å, the nearest two 180° apart)", "U2": "7 O (2 at 1.81 to 1.83 and 5 at 2.27 to 2.47 Å, the nearest two 175° apart) [distorted UO₇ pentagonal bipyramid]", "Te": "3 O (1 at 1.87, 1 at 1.88 and 1 at 1.89 Å) [TeO₃ trigonal pyramid]", "O1": "1 Te at 1.89 Å and 2 U at 2.34 and 2.47 Å", "O2 and O7": "1 U at 1.82 to 1.83 Å and 2 Rb at 2.89 to 3.03 Å", "O3": "1 Te at 1.88 Å, 1 U at 2.43 Å and 1 Rb at 2.92 Å", "O4": "3 U (1 at 2.22, 1 at 2.27 and 1 at 2.34 Å) and 1 Rb at 3.24 Å", "O5": "1 Te at 1.87 Å and 1 U at 2.29 Å", "O6": "1 U at 1.81 Å and 1 Rb at 2.90 Å"}, "shortest_distances_of_other_pairs_Å": {"U–U": 3.78}, "lowest_mixture_of_other_formulas": [{"formula": "Rb2U2O7", "space_group": "Imma", "share_of_atoms": 0.524, "formation_energy_eV_per_atom": -3.064, "structure_is_by_analogy": true}, {"formula": "UTe3O9", "space_group": "Pa-3", "share_of_atoms": 0.309, "formation_energy_eV_per_atom": -1.762}, {"formula": "UTeO5", "space_group": "Pbcm", "share_of_atoms": 0.167, "formation_energy_eV_per_atom": -2.354, "structure_is_from": "the Materials Project"}], "energy_above_that_mixture_meV_per_atom": -21}, "measured": ["Measured at an unlisted temperature: a = 7.010 Å, b = 7.074 Å, c = 8.085 Å, α = 105.51°, β = 101.76° and γ = 99.46° (Woodward et al., Journal of Solid State Chemistry 177, 3971, 2004; COD 1536661). The relaxed volume is 3.4% larger. In the measured cell, the relaxed fractional coordinates put every atom within 0.08 Å of its measured place.", "Measured: volume 17.52 Å³/atom (diffraction)."], "notes_on_the_results": {"notes": ["DFT reaches this structure both by itself and after a learned potential has taken the relaxation's first steps. No distortion of lower symmetry was looked for, except any that an order of spins or orbitals brings, so the crystal may be unstable against one.", "Through its 6 O, U1 shares edges with 2 U, and corners with 2 U (U–O–U 132°) and 2 Te. Through its 7 O, U2 shares edges with 2 U, and corners with 1 U and 3 Te. Through its 3 O, Te shares corners with 4 U. That count leaves out Rb.", "The Rb₂U₂O₇ in the mixture lies 12 meV per atom below a measured form, which is in space group P2_1/c (COD 1529012).", "The relaxed crystal is itself among the listed phases, one from the Materials Project, and the Materials Project or the COD lists a sample in its space group.", "No moments survive from a start with parallel spins.", "The band gap is direct, at Γ. The conduction bands are as low at the zone-boundary point k = (0, 0.5, −0.5), to within 0.01 eV. Here k is in the reciprocal axes of the conventional cell."]}, "run_times": {"relaxation_and_ground_state": ["The learned potential PET-OMat, first guess at the structure, which DFT may not use (21 atoms): 9 s on 4 vCPUs (AMD EPYC).", "r²SCAN single point, 3 runs (21 atoms): from 18 s (36 k-points, spin-polarised) to 41 s (120 k-points) on 16 vCPUs (AMD EPYC), summing to 89 s.", "r²SCAN single point (21 atoms, 18 k-points): 27 s on 4 vCPUs (AMD EPYC).", "r²SCAN relaxation, 2 runs (21 atoms): 39 s (18 k-points, 7 steps) and 1.9 min (36 k-points, 14 steps) on 16 vCPUs (AMD EPYC).", "r²SCAN single point with band energies, 2 runs (21 atoms, 36 k-points): 14 s (bands at 29 k-points) and 28 s (bands at 145 k-points) on 16 vCPUs (AMD EPYC).", "r²SCAN+SOC single point with band energies, 2 runs (21 atoms, 18 k-points): 86 s (bands at 14 k-points) and 23 min (with a search for the band edges over many further k-points) on 16 vCPUs (AMD EPYC).", "Together these used 7.8 vCPU-hours."]}}